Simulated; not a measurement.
{"formula": "Li4CrPu3S8", "space_group": "R-3m", "property": "band gap", "method": {"name": "HSE06, without phonons or spin–orbit coupling", "program": "dft", "known_error": "We have no test on such magnets, and in our tests on four magnetic dioxides of actinides HSE06 missed the measured gap by 0.3 eV on average."}, "notes": ["Whether the gap is direct is left open, since the calculated cell is nearly 4 copies of a smaller one, whose bands it folds together.", "HSE06 can open a false gap in a magnetic chalcogenide, pnictide or intermetallic compound of V, Cr, Fe, Co or Ni that is really a metal, or make a real gap far too wide: in one of our tests three times the measured one.", "HSE06 with spin–orbit coupling isn't set up here for magnets.", "Spin–orbit coupling, which is left out, splits a partly filled f shell, and may change this gap markedly.", "The remaining notes are on the crystal's structure and ground state.", "A partly filled 5f shell has several states in r²SCAN, and a calculation can end in one that is up to 0.1 eV per atom above the lowest, with another gap and another ranking of the magnetic orders.", "r²SCAN puts the filled 5f levels of plutonium too high and the empty ones too low, so the real gap may be much wider than r²SCAN's.", "The ground state's two gaps alone don't show whether spin–orbit coupling has inverted the bands.", "r²SCAN can choose the wrong magnetic order, or give one to a crystal that really has none."], "caution": "The crystal's structure or ground state is in some doubt; see the notes after the results.", "values": {"band_gap_eV": 1.24, "gap_type": null, "least_direct_gap_eV": null, "band_gap_with_spin_orbit_eV": null}, "structure": {"cell": {"a": 7.782, "c": 18.369}, "sites": [["Li", "3a", 0, 0, 0], ["Li", "9e", 0.5, 0, 0], ["Cr", "3b", 0, 0, 0.5], ["Pu", "9d", 0.5, 0, 0.5], ["S", "6c", 0, 0, 0.2527], ["S", "18h", 0.1539, 0.8461, 0.5805]], "relaxed_in": "r²SCAN", "starting_structure": "a calculated one from the Alexandria database"}, "ground_state": {"method": "r²SCAN", "program": "dft", "energy_above_hull_meV_per_atom": 56, "band_gap_eV": 0.37, "band_gap_with_spin_orbit_eV": 0.22, "magnetic_order": "ferromagnetic", "kind_of_order_is_decided_in_this_method": false}, "notes_on_the_results": {"notes": ["The remaining notes are on the crystal's structure and ground state.", "The ground state's moments on plutonium are the spins alone, without the orbital moments that spin–orbit coupling brings. The real moments on plutonium, and their order, may be quite different, or they may vanish.", "The magnetic order is undecided, since the lowest states are too close to rank with confidence.", "The gap depends on the order: in r²SCAN and on the same k-points, another state, with opposed spins and no net moment, has a gap that is 0.11 eV wider."]}, "run_times": {"this_property": ["HSE06 single point with band energies, 2 runs (16 atoms, 3×3×3 k-mesh, bands at 3 k-points, spin-polarised): 3.2 to 4.0 min each on 16 vCPUs (Intel Xeon).", "PBEsol+U single point, 6 runs (16 atoms, 2×2×2 k-mesh, spin-polarised): 6 to 12 s each on 4 vCPUs (AMD EPYC), summing to 54 s.", "PBEsol+U search for the lowest filling of the orbitals (16 atoms, 2×2×2 k-mesh, spin-polarised, light settings): 71 s on 4 vCPUs (Intel Xeon).", "Together these used 2.1 vCPU-hours."]}}